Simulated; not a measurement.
{"formula": "Y3Cu4Ge2Si2", "space_group": "Immm", "property": "relaxed structure and formation energy", "method": {"name": "r²SCAN", "program": "dft", "known_error": "On alloys and other crystals with few anions or none in our tests, it missed measured formation enthalpies by 0.05 eV per atom and volumes by 1.5% on average. Its competing phases and elements may have used any of our builds. Put on one zero, their energies agreed within 0.13 meV per atom in nine of ten, but about one magnetic run in fifty ended in another state."}, "notes": ["A learned potential took the relaxation's first steps, and DFT finished it. No distortion of lower symmetry was looked for, except any that an order of spins or orbitals brings, so the crystal may be unstable against one.", "The hull is built from a list of measured and predicted phases of these elements, in the same method. Most of those were relaxed by a learned potential and then loosely by DFT, which in a few left the potential's cell as it was.", "In our tests the cohesive energies of 22 transition metals missed by 0.4 eV per atom on average, and a compound carries its elements' errors in proportion.", "The states at the Fermi level are averaged over about 0.1 eV.", "A label such as Y1 counts that element's sites, in the structure's order.", "The formation energy is relative to hcp Y (ferromagnetic in r²SCAN, unlike the real metal; the moments lower that metal by about 40 meV per Y atom), fcc Cu, diamond Ge and diamond Si.", "Our list of phases has no other structure of this formula, so none was compared."], "values": {"formation_energy_eV_per_atom": -0.692, "energy_above_hull_meV_per_atom": 14, "cohesive_energy_eV_per_atom": 4.79, "band_gap_eV": 0.0, "states_at_fermi_level_per_eV_per_atom": 0.18, "unenhanced_sommerfeld_coefficient_mJ_per_K2_per_mol_of_atoms": 0.43, "density_g_per_cm3": 6.39, "volume_Å3_per_atom": 17.06, "magnetic_order": "none", "dimensions_of_bonding": 3, "is_polar": false, "nearest_neighbours_Å": {"Cu–Si": 2.48, "Ge–Ge": 2.52, "Y–Ge": 2.89, "Y–Si": 2.96}, "neighbours": {"Y1": "4 Ge at 2.89 Å and 2 Si at 2.99 Å", "Y2": "2 Si at 2.96 Å, 6 Cu at 2.97 Å, 4 Ge at 3.02 Å and 1 Y at 3.59 Å [2 more Si at 3.50 Å]", "Cu": "3 Si (2 at 2.48 and 1 at 2.54 Å), 1 Cu at 2.49 Å, 1 Ge at 2.53 Å and 3 Y at 2.97 Å", "Ge": "1 Ge at 2.52 Å, 2 Cu at 2.53 Å and 6 Y (2 at 2.89 and 4 at 3.02 Å)", "Si": "6 Cu (4 at 2.48 and 2 at 2.54 Å) and 3 Y (2 at 2.96 and 1 at 2.99 Å) [2 more Y at 3.50 Å]"}, "shortest_distances_of_other_pairs_Å": {"Si–Si": 3.99}, "lowest_mixture_of_other_formulas": [{"formula": "YCuGe", "space_group": "P6_3/mmc", "share_of_atoms": 0.545, "formation_energy_eV_per_atom": -0.766, "structure_is_by_analogy": true}, {"formula": "YCu2Si2", "space_group": "I4/mmm", "share_of_atoms": 0.455, "formation_energy_eV_per_atom": -0.632, "structure_is_from": "the Materials Project"}], "energy_above_that_mixture_meV_per_atom": 14}, "structure": {"cell": {"a": 4.133, "b": 6.577, "c": 13.806}, "sites": [["Y", "2a", 0, 0, 0], ["Y", "4j", 0.5, 0, 0.3698], ["Cu", "8l", 0, 0.3106, 0.3256], ["Ge", "4h", 0, 0.1919, 0.5], ["Si", "4i", 0, 0, 0.2166]], "relaxed_in": "r²SCAN", "before_relaxation": {"source": "a calculated one from the Open Quantum Materials Database", "space_group": "Immm", "cell": {"a": 4.151, "b": 6.619, "c": 13.855}, "sites": [["Y", "2a", 0, 0, 0], ["Y", "4j", 0.5, 0, 0.3699], ["Cu", "8l", 0, 0.3105, 0.3269], ["Ge", "4h", 0, 0.192, 0.5], ["Si", "4i", 0, 0, 0.2166]]}}, "notes_on_the_results": {"notes": ["No lower state came from starting with parallel spins."]}, "run_times": {"relaxation_and_ground_state": ["The learned potential PET-MAD, first guess at the structure, which DFT may not use (11 atoms): 13 s on 4 vCPUs (Intel Xeon).", "r²SCAN single point, 5 runs (11 atoms): from 12 s (200 k-points, light settings) to 29 s (480 k-points) on 4 vCPUs (AMD EPYC), summing to 95 s.", "r²SCAN relaxation, 2 runs (11 atoms): 9 s (192 k-points, 5 steps) and 17 s (480 k-points, 4 steps) on 16 vCPUs (AMD EPYC).", "r²SCAN single point with band energies (11 atoms, 240 k-points, bands at 193 k-points): 14 s on 16 vCPUs (AMD EPYC).", "Together these used 18 vCPU-minutes."]}}